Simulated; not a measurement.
{"formula": "Mn2Pd7Au3", "space_group": "Fmmm", "property": "altermagnetism and spin splitting", "method": {"name": "r²SCAN", "program": "dft", "known_error": "Its classing of a given order agreed with a second analysis for all 137 antiferromagnets in our tests, so it is as sure as the calculated order and structure."}, "notes": ["These values belong to the calculated collinear order, which may well not be the real one, and another order would have others.", "The values leave out spin–orbit coupling.", "The remaining notes are on the crystal's structure and ground state.", "r²SCAN can give a metal moments that are too large, or that the real one lacks, and can choose the wrong order."], "caution": "The crystal's structure or ground state is in some doubt; see the notes after the results.", "values": {"is_altermagnet": false, "largest_spin_moment_within_a_sphere_μB": 4.27}, "structure": {"cell": {"a": 5.64, "b": 7.796, "c": 16.965}, "sites": [["Mn", "8i", 0, 0, 0.3329], ["Pd", "4a", 0, 0, 0], ["Pd", "8f", 0.25, 0.25, 0.25], ["Pd", "16j", 0.25, 0.25, 0.0845], ["Au", "4b", 0, 0, 0.5], ["Au", "8i", 0, 0, 0.1666]], "relaxed_in": "r²SCAN", "starting_structure": "a calculated one from the Alexandria database"}, "ground_state": {"method": "r²SCAN", "program": "dft", "energy_above_hull_meV_per_atom": 10, "magnetic_order": "antiferromagnetic"}, "notes_on_the_results": {"notes": ["In the calculated order, spins are parallel out to 3.98 Å, and opposed in all of the Mn–Mn pairs at 4.81 Å and in none at 5.64 Å. The real crystal's pattern can be another.", "It isn't an altermagnet, since a translation takes one spin's atoms to the other's, which makes the two spins' bands the same at every k-point. None of the orders that were searched is one.", "The remaining notes are on the crystal's structure and ground state.", "A non-collinear magnetic order, of which none was calculated, is likely to be lower."]}}